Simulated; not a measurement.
{"material": "amorphous Zn₀.₉Zr₀.₁O₁.₁ on GaN", "family": "amorphous insulators on GaN and silicon carbide", "design": {"channel": "GaN", "host": "Zn", "guest": "Zr", "share": 0.1, "nitrogen": 0}, "what": "one periodic stack of amorphous Zn₀.₉Zr₀.₁O₁.₁ and GaN(0001), with two interfaces", "formula": "Ga120Zn60Zr7H18N120O83", "method": "Quenched from the melt with the learned potential PET-MAD, and partly relaxed in r²SCAN with the channel's inner planes held. The barriers use this stack's line-up, HSE06 edges for the channel, and dielectric-dependent PBE0 edges for the vibrating glass. The channel is two mirrored halves, whose backs are capped with hydrogen and face each other across a gap.", "check_against_measurements": {"summary": "Barriers for holes were compared with 18 photoemission values from three groups, mostly of simple oxides on GaN. A change of insulator within one group's values was 0.63 eV off, against 1.03 eV for predicting no change, but among the metal oxides alone it was hardly better than predicting no change. Barriers for electrons failed the same check (1.6 eV off, no better than no change), and oxynitrides, the interface's own dipole and the other properties are unchecked.", "properties": {"barrier for holes": {"bar": "missed, with an error in a change of 0.63 eV, where 0.5 was allowed and predicting no change gives 1.03", "least_change_taken_as_resolved": "0.65 eV"}}, "failed": {"barrier for electrons": "an error in a change of 1.63 eV, against a bar of 0.50 and 1.60 for predicting no change"}}, "known_limit": "Against 12 measured cases on GaN and SiC, ten of this method's conduction edges were within about 0.8 eV, as often high as low. MgO's was about 3 eV too low, and that of an oxide of Al and Ti 1.5 eV too high. So a change in the barrier for electrons between insulators was no better than predicting none.", "caveats": ["By our own rule, a cell is partly crystallised if its cations' strongest Bragg peak is over half a perfect crystal's. Glassy ones have 0.15 to 0.4 of it, and some lie between.", "The hybrid's gaps of these glasses can miss those of real films by about 2 eV either way. Silica's is 9.9 eV against a measured 8.9 (Afanas'ev and Stesmans, 2000), and MgO's barriers on GaN are 2.3 eV for holes and 0.1 for electrons, against a measured 1.2 and 2.8 (Supardan and colleagues, 2019)."], "against_photoemission": "This very pair wasn't compared. In the check's ZnO on GaN, the barrier for holes is 0.71 eV below one group's measured value. This design may miss by another amount.", "quench_ps": 13.8, "partly_crystallised": false, "strongest_bragg_peak_of_the_cations": 0.238, "barriers_ev": {"electrons": -0.078, "holes": 0.235}, "r2scan_gap_at_one_k_point_ev": 1.749, "largest_force_left_ev_angstrom": 0.085, "structure_from_learned_potential": {"lattice_angstrom": [[9.567, 5.524, 0.0], [-9.567, 5.524, 0.0], [0.0, 0.0, 49.372]], "sites_fractional": [["Ga", 0.001, 0.5039, 0.5676], ["Ga", 0.1704, 0.837, 0.5683], ["Ga", 0.0052, 0.0037, 0.5676], ["Ga", 0.173, 0.3381, 0.5682], ["Ga", 0.3387, 0.6698, 0.5686], ["Ga", 0.3364, 0.1687, 0.5686], ["Ga", 0.5048, 0.501, 0.567], ["Ga", 0.6663, 0.8312, 0.5665], ["Ga", 0.5025, 0.0002, 0.5688], ["Ga", 0.6688, 0.3359, 0.5674], ["Ga", 0.8378, 0.6727, 0.5662], ["Ga", 0.8373, 0.1695, 0.5663], ["N", 0.1703, 0.6693, 0.5559], ["N", 0.3373, 0.0027, 0.5558], ["N", 0.171, 0.1708, 0.5555], ["N", 0.3377, 0.5034, 0.5553], ["N", 0.5015, 0.8357, 0.5549], ["N", 0.5015, 0.3326, 0.5549], ["N", 0.6689, 0.6671, 0.554], ["N", 0.8362, 0.0007, 0.5551], ["N", 0.6682, 0.1678, 0.5554], ["N", 0.835, 0.5024, 0.5548], ["N", 0.0063, 0.8388, 0.5546], ["N", 0.0054, 0.3382, 0.5554], ["Ga", 0.1674, 0.6672, 0.5159], ["Ga", 0.3339, 0.0004, 0.5159], ["Ga", 0.1675, 0.1673, 0.5157], ["Ga", 0.3338, 0.5006, 0.5156], ["Ga", 0.4997, 0.8336, 0.5155], ["Ga", 0.4999, 0.333, 0.5154], ["Ga", 0.6667, 0.6665, 0.5149], ["Ga", 0.8338, 0.9998, 0.5154], ["Ga", 0.6662, 0.1664, 0.5156], ["Ga", 0.8335, 0.5, 0.5153], ["Ga", 0.0013, 0.8343, 0.5153], ["Ga", 0.0012, 0.3343, 0.5155], ["N", 0.0, 0.5, 0.5027], ["N", 0.1667, 0.8333, 0.5027], ["N", 0.0, 0.0, 0.5027], ["N", 0.1667, 0.3333, 0.5027], ["N", 0.3333, 0.6667, 0.5027], ["N", 0.3333, 0.1667, 0.5027], ["N", 0.5, 0.5, 0.5027], ["N", 0.6667, 0.8333, 0.5027], ["N", 0.5, 0.0, 0.5027], ["N", 0.6667, 0.3333, 0.5027], ["N", 0.8333, 0.6667, 0.5027], ["N", 0.8333, 0.1667, 0.5027], ["Ga", 0.0, 0.5, 0.4631], ["Ga", 0.1667, 0.8333, 0.4631], ["Ga", 0.0, 0.0, 0.4631], ["Ga", 0.1667, 0.3333, 0.4631], ["Ga", 0.3333, 0.6667, 0.4631], ["Ga", 0.3333, 0.1667, 0.4631], ["Ga", 0.5, 0.5, 0.4631], ["Ga", 0.6667, 0.8333, 0.4631], ["Ga", 0.5, 0.0, 0.4631], ["Ga", 0.6667, 0.3333, 0.4631], ["Ga", 0.8333, 0.6667, 0.4631], ["Ga", 0.8333, 0.1667, 0.4631], ["N", 0.1667, 0.6667, 0.4501], ["N", 0.3333, 1.0, 0.4501], ["N", 0.1667, 0.1667, 0.4501], ["N", 0.3333, 0.5, 0.4501], ["N", 0.5, 0.8333, 0.4501], ["N", 0.5, 0.3333, 0.4501], ["N", 0.6667, 0.6667, 0.4501], ["N", 0.8333, 1.0, 0.4501], ["N", 0.6667, 0.1667, 0.4501], ["N", 0.8333, 0.5, 0.4501], ["N", 0.0, 0.8333, 0.4501], ["N", 1.0, 0.3333, 0.4501], ["Ga", 0.1667, 0.6667, 0.4105], ["Ga", 0.3333, 1.0, 0.4105], ["Ga", 0.1667, 0.1667, 0.4105], ["Ga", 0.3333, 0.5, 0.4105], ["Ga", 0.5, 0.8333, 0.4105], ["Ga", 0.5, 0.3333, 0.4105], ["Ga", 0.6667, 0.6667, 0.4105], ["Ga", 0.8333, 1.0, 0.4105], ["Ga", 0.6667, 0.1667, 0.4105], ["Ga", 0.8333, 0.5, 0.4105], ["Ga", 0.0, 0.8333, 0.4105], ["Ga", 1.0, 0.3333, 0.4105], ["N", 0.0, 0.5, 0.3975], ["N", 0.1667, 0.8333, 0.3975], ["N", 0.0, 0.0, 0.3975], ["N", 0.1667, 0.3333, 0.3975], ["N", 0.3333, 0.6667, 0.3975], ["N", 0.3333, 0.1667, 0.3975], ["N", 0.5, 0.5, 0.3975], ["N", 0.6667, 0.8333, 0.3975], ["N", 0.5, 0.0, 0.3975], ["N", 0.6667, 0.3333, 0.3975], ["N", 0.8333, 0.6667, 0.3975], ["N", 0.8333, 0.1667, 0.3975], ["Ga", 0.0, 0.5, 0.3579], ["Ga", 0.1667, 0.8333, 0.3579], ["Ga", 0.0, 0.0, 0.3579], ["Ga", 0.1667, 0.3333, 0.3579], ["Ga", 0.3333, 0.6667, 0.3579], ["Ga", 0.3333, 0.1667, 0.3579], ["Ga", 0.5, 0.5, 0.3579], ["Ga", 0.6667, 0.8333, 0.3579], ["Ga", 0.5, 0.0, 0.3579], ["Ga", 0.6667, 0.3333, 0.3579], ["Ga", 0.8333, 0.6667, 0.3579], ["Ga", 0.8333, 0.1667, 0.3579], ["N", 0.1667, 0.6667, 0.3449], ["N", 0.3333, 1.0, 0.3449], ["N", 0.1667, 0.1667, 0.3449], ["N", 0.3333, 0.5, 0.3449], ["N", 0.5, 0.8333, 0.3449], ["N", 0.5, 0.3333, 0.3449], ["N", 0.6667, 0.6667, 0.3449], ["N", 0.8333, 1.0, 0.3449], ["N", 0.6667, 0.1667, 0.3449], ["N", 0.8333, 0.5, 0.3449], ["N", 0.0, 0.8333, 0.3449], ["N", 1.0, 0.3333, 0.3449], ["H", 0.3333, 1.0, 0.3242], ["H", 0.1667, 0.1667, 0.3242], ["H", 0.3333, 0.5, 0.3242], ["H", 0.5, 0.8333, 0.3242], ["H", 0.6667, 0.6667, 0.3242], ["H", 0.6667, 0.1667, 0.3242], ["H", 0.8333, 0.5, 0.3242], ["H", 0.0, 0.8333, 0.3242], ["H", 1.0, 0.3333, 0.3242], ["Ga", 0.9995, 0.4997, 0.0005], ["Ga", 0.1663, 0.8325, 1.0], ["Ga", 0.9986, 0.0043, 0.999], ["Ga", 0.1704, 0.3358, 0.9994], ["Ga", 0.3317, 0.6679, 0.9992], ["Ga", 0.3317, 0.1643, 0.9997], ["Ga", 0.5033, 0.5029, 0.9998], ["Ga", 0.6617, 0.8301, 0.9974], ["Ga", 0.501, 0.9977, 0.998], ["Ga", 0.6665, 0.3329, 0.0068], ["Ga", 0.8369, 0.6707, 0.9991], ["Ga", 0.8316, 0.1621, 0.0005], ["N", 0.1647, 0.6667, 0.0134], ["N", 0.3349, 0.9996, 0.0121], ["N", 0.1684, 0.1686, 0.0129], ["N", 0.3362, 0.5024, 0.0126], ["N", 0.4995, 0.8336, 0.0126], ["N", 0.4984, 0.3324, 0.0131], ["N", 0.6687, 0.6678, 0.0124], ["N", 0.8279, 0.9944, 0.0127], ["N", 0.6652, 0.165, 0.0132], ["N", 0.8327, 0.5015, 0.0132], ["N", 0.0022, 0.8369, 0.0127], ["N", 0.0006, 0.3316, 0.0128], ["Ga", 0.1672, 0.6672, 0.0526], ["Ga", 0.3338, 0.9997, 0.052], ["Ga", 0.1664, 0.1668, 0.0523], ["Ga", 0.3335, 0.5006, 0.0521], ["Ga", 0.5004, 0.8332, 0.0519], ["Ga", 0.4979, 0.3333, 0.0532], ["Ga", 0.6672, 0.6677, 0.0519], ["Ga", 0.8323, 0.9981, 0.0521], ["Ga", 0.6663, 0.1643, 0.0532], ["Ga", 0.8352, 0.5023, 0.0533], ["Ga", 0.0007, 0.8343, 0.0521], ["Ga", 0.0006, 0.333, 0.0523], ["N", 0.0, 0.5, 0.0656], ["N", 0.1667, 0.8333, 0.0656], ["N", 0.0, 0.0, 0.0656], ["N", 0.1667, 0.3333, 0.0656], ["N", 0.3333, 0.6667, 0.0656], ["N", 0.3333, 0.1667, 0.0656], ["N", 0.5, 0.5, 0.0656], ["N", 0.6667, 0.8333, 0.0656], ["N", 0.5, 0.0, 0.0656], ["N", 0.6667, 0.3333, 0.0656], ["N", 0.8333, 0.6667, 0.0656], ["N", 0.8333, 0.1667, 0.0656], ["Ga", 0.0, 0.5, 0.1052], ["Ga", 0.1667, 0.8333, 0.1052], ["Ga", 0.0, 0.0, 0.1052], ["Ga", 0.1667, 0.3333, 0.1052], ["Ga", 0.3333, 0.6667, 0.1052], ["Ga", 0.3333, 0.1667, 0.1052], ["Ga", 0.5, 0.5, 0.1052], ["Ga", 0.6667, 0.8333, 0.1052], ["Ga", 0.5, 0.0, 0.1052], ["Ga", 0.6667, 0.3333, 0.1052], ["Ga", 0.8333, 0.6667, 0.1052], ["Ga", 0.8333, 0.1667, 0.1052], ["N", 0.1667, 0.6667, 0.1182], ["N", 0.3333, 1.0, 0.1182], ["N", 0.1667, 0.1667, 0.1182], ["N", 0.3333, 0.5, 0.1182], ["N", 0.5, 0.8333, 0.1182], ["N", 0.5, 0.3333, 0.1182], ["N", 0.6667, 0.6667, 0.1182], ["N", 0.8333, 1.0, 0.1182], ["N", 0.6667, 0.1667, 0.1182], ["N", 0.8333, 0.5, 0.1182], ["N", 0.0, 0.8333, 0.1182], ["N", 1.0, 0.3333, 0.1182], ["Ga", 0.1667, 0.6667, 0.1578], ["Ga", 0.3333, 1.0, 0.1578], ["Ga", 0.1667, 0.1667, 0.1578], ["Ga", 0.3333, 0.5, 0.1578], ["Ga", 0.5, 0.8333, 0.1578], ["Ga", 0.5, 0.3333, 0.1578], ["Ga", 0.6667, 0.6667, 0.1578], ["Ga", 0.8333, 1.0, 0.1578], ["Ga", 0.6667, 0.1667, 0.1578], ["Ga", 0.8333, 0.5, 0.1578], ["Ga", 0.0, 0.8333, 0.1578], ["Ga", 1.0, 0.3333, 0.1578], ["N", 0.0, 0.5, 0.1708], ["N", 0.1667, 0.8333, 0.1708], ["N", 0.0, 0.0, 0.1708], ["N", 0.1667, 0.3333, 0.1708], ["N", 0.3333, 0.6667, 0.1708], ["N", 0.3333, 0.1667, 0.1708], ["N", 0.5, 0.5, 0.1708], ["N", 0.6667, 0.8333, 0.1708], ["N", 0.5, 0.0, 0.1708], ["N", 0.6667, 0.3333, 0.1708], ["N", 0.8333, 0.6667, 0.1708], ["N", 0.8333, 0.1667, 0.1708], ["Ga", 0.0, 0.5, 0.2104], ["Ga", 0.1667, 0.8333, 0.2104], ["Ga", 0.0, 0.0, 0.2104], ["Ga", 0.1667, 0.3333, 0.2104], ["Ga", 0.3333, 0.6667, 0.2104], ["Ga", 0.3333, 0.1667, 0.2104], ["Ga", 0.5, 0.5, 0.2104], ["Ga", 0.6667, 0.8333, 0.2104], ["Ga", 0.5, 0.0, 0.2104], ["Ga", 0.6667, 0.3333, 0.2104], ["Ga", 0.8333, 0.6667, 0.2104], ["Ga", 0.8333, 0.1667, 0.2104], ["N", 0.1667, 0.6667, 0.2234], ["N", 0.3333, 1.0, 0.2234], ["N", 0.1667, 0.1667, 0.2234], ["N", 0.3333, 0.5, 0.2234], ["N", 0.5, 0.8333, 0.2234], ["N", 0.5, 0.3333, 0.2234], ["N", 0.6667, 0.6667, 0.2234], ["N", 0.8333, 1.0, 0.2234], ["N", 0.6667, 0.1667, 0.2234], ["N", 0.8333, 0.5, 0.2234], ["N", 0.0, 0.8333, 0.2234], ["N", 1.0, 0.3333, 0.2234], ["H", 0.3333, 1.0, 0.244], ["H", 0.1667, 0.1667, 0.244], ["H", 0.3333, 0.5, 0.244], ["H", 0.5, 0.8333, 0.244], ["H", 0.6667, 0.6667, 0.244], ["H", 0.6667, 0.1667, 0.244], ["H", 0.8333, 0.5, 0.244], ["H", 0.0, 0.8333, 0.244], ["H", 1.0, 0.3333, 0.244], ["Zn", 0.99, 0.3269, 0.9531], ["Zr", 0.3466, 0.3336, 0.9413], ["O", 0.4837, 0.3363, 0.6621], ["Zn", 0.1062, 0.5411, 0.777], ["Zn", 0.3671, 0.4951, 0.7913], ["O", 0.3372, 0.169, 0.6068], ["Zn", 0.3064, 0.4914, 0.7304], ["Zn", 0.287, 0.7358, 0.8171], ["O", 0.5031, 0.5278, 0.7158], ["Zn", 0.0024, 0.3402, 0.6206], ["Zr", 0.5904, 0.5256, 0.6791], ["Zn", 0.0542, 0.056, 0.8017], ["O", 0.7185, 0.2308, 0.8142], ["O", 0.3363, 0.9153, 0.7471], ["Zn", 0.2181, 0.1837, 0.7479], ["Zn", 0.3442, 0.0035, 0.6253], ["O", 0.4746, 0.3422, 0.9083], ["O", 0.9043, 0.8456, 0.8048], ["Zn", 0.3549, 0.5086, 0.6229], ["O", 0.1821, 0.2342, 0.9108], ["O", 0.8477, 0.6878, 0.6032], ["O", 0.4303, 0.1606, 0.8003], ["O", 0.4459, 0.886, 0.7979], ["Zn", 0.4591, 0.7152, 0.9386], ["O", 0.9993, 0.8439, 0.6616], ["Zn", 0.8747, 0.2073, 0.7998], ["O", 0.1708, 0.8243, 0.8075], ["O", 0.9933, 0.4945, 0.9636], ["Zn", 0.6157, 0.2759, 0.7881], ["Zn", 0.6023, 0.0117, 0.8195], ["Zn", 0.684, 0.6663, 0.9469], ["Zr", 0.1759, 0.4259, 0.9039], ["O", 0.9938, 0.508, 0.6059], ["O", 0.1672, 0.6261, 0.9076], ["Zn", 0.8504, 0.7168, 0.8367], ["Zn", 0.5337, 0.5292, 0.8954], ["O", 0.3545, 0.3776, 0.8248], ["Zn", 0.6737, 0.1724, 0.6206], ["Zn", 0.991, 0.3098, 0.7398], ["O", 0.1735, 0.84, 0.6064], ["O", 0.5107, 0.4954, 0.6043], ["Zn", 0.3667, 0.6687, 0.6738], ["Zn", 0.6709, 0.667, 0.6239], ["Zn", 0.1733, 0.6676, 0.621], ["Zn", 0.0562, 0.5989, 0.8739], ["Zn", 0.0063, 0.8406, 0.6232], ["O", 0.6329, 0.8021, 0.9603], ["O", 0.6687, 0.9811, 0.8538], ["O", 0.2648, 0.6301, 0.7495], ["O", 0.6082, 0.8224, 0.7503], ["O", 0.1704, 0.197, 0.6631], ["O", 0.2022, 0.4644, 0.8654], ["Zn", 0.4987, 0.3808, 0.7405], ["Zn", 0.8895, 0.6729, 0.6867], ["O", 0.6628, 0.8221, 0.6037], ["O", 0.8433, 0.1733, 0.604], ["O", 0.3446, 0.3872, 0.7598], ["Zn", 0.1446, 0.6537, 0.9468], ["Zn", 0.0217, 0.8011, 0.7814], ["Zr", 0.6806, 0.0351, 0.6797], ["Zn", 0.1643, 0.8739, 0.8453], ["Zn", 0.8374, 0.0013, 0.6179], ["Zn", 0.8811, 0.9186, 0.6752], ["O", 0.7491, 0.7404, 0.6926], ["O", 0.168, 0.8352, 0.9614], ["Zn", 0.3189, 0.9789, 0.7851], ["O", 0.5059, 0.0001, 0.6071], ["Zn", 0.8474, 0.0082, 0.8378], ["O", 0.7487, 0.9341, 0.6506], ["O", 0.7061, 0.6962, 0.9071], ["O", 0.849, 0.6819, 0.9621], ["Zr", 0.7128, 0.8029, 0.7829], ["Zn", 0.3272, 0.1785, 0.6803], ["Zn", 0.5065, 0.3343, 0.624], ["Zn", 0.8226, 0.2865, 0.893], ["O", 0.6563, 0.164, 0.9087], ["O", 0.7105, 0.1872, 0.6571], ["O", 0.1799, 0.3411, 0.9615], ["O", 0.5279, 0.638, 0.8641], ["O", 0.7447, 0.4932, 0.7042], ["O", 0.3638, 0.1938, 0.7203], ["Zn", 0.8962, 0.7832, 0.8905], ["O", 0.3443, 0.6716, 0.6065], ["Zn", 0.0778, 0.5368, 0.6854], ["Zn", 0.3686, 0.6588, 0.8656], ["O", 0.9015, 0.4161, 0.8647], ["Zn", 0.7473, 0.3217, 0.7066], ["Zn", 0.1768, 0.1762, 0.6249], ["O", 0.6544, 0.3713, 0.7552], ["Zn", 0.3205, 0.8357, 0.8968], ["O", 0.0374, 0.3774, 0.6567], ["O", 0.4762, 0.8002, 0.9016], ["O", 0.3171, 0.0183, 0.6624], ["Zn", 0.6783, 0.0553, 0.9387], ["Zn", 0.4455, 0.0769, 0.7254], ["Zn", 0.3402, 0.9992, 0.9478], ["O", 0.2214, 0.0636, 0.8537], ["O", 0.1236, 0.2611, 0.7261], ["O", 0.0061, 0.0128, 0.9625], ["O", 0.7445, 0.5722, 0.6494], ["O", 0.142, 0.0249, 0.7724], ["O", 0.8855, 0.0855, 0.6914], ["O", 0.8253, 0.8544, 0.8598], ["O", 0.9419, 0.365, 0.707], ["O", 0.2005, 0.6851, 0.6583], ["O", 0.7121, 0.5224, 0.831], ["Zn", 0.0071, 0.8509, 0.948], ["Zn", 0.8293, 0.5158, 0.6219], ["O", 0.0305, 0.932, 0.9116], ["O", 0.008, 0.6425, 0.7615], ["Zn", 0.435, 0.8111, 0.7607], ["O", 0.1811, 0.3455, 0.6065], ["O", 0.6216, 0.1234, 0.7111], ["Zr", 0.6717, 0.8619, 0.8852], ["O", 0.8297, 0.1601, 0.9638], ["Zn", 0.1974, 0.0729, 0.8928], ["O", 0.4872, 0.6015, 0.6526], ["Zn", 0.5446, 0.5351, 0.8336], ["Zn", 0.5277, 0.8391, 0.6288], ["O", 0.5127, 0.4892, 0.9625], ["O", 0.784, 0.7109, 0.7559], ["O", 0.2412, 0.5032, 0.6942], ["O", 0.07, 0.7036, 0.7019], ["O", 0.3448, 0.1717, 0.9618], ["O", 0.2253, 0.5406, 0.807], ["Zr", 0.0691, 0.2714, 0.6858], ["O", 0.4959, 0.8637, 0.667], ["Zn", 0.5099, 0.1948, 0.9071], ["O", 0.0178, 0.1803, 0.8223], ["O", 0.6707, 0.3376, 0.6055], ["O", 0.3324, 0.0096, 0.9075], ["O", 0.0125, 0.0123, 0.6059], ["O", 0.3752, 0.5196, 0.9189], ["O", 0.9925, 0.7288, 0.8631], ["O", 0.2662, 0.7566, 0.8574], ["Zn", 0.8144, 0.5536, 0.7471], ["Zn", 0.3397, 0.199, 0.8284], ["Zn", 0.1799, 0.8411, 0.674], ["Zn", 0.7717, 0.3928, 0.8381], ["Zn", 0.1689, 0.7356, 0.7356], ["O", 0.9785, 0.3113, 0.914], ["O", 0.5546, 0.6504, 0.8012], ["O", 0.9619, 0.3479, 0.7741], ["O", 0.7897, 0.0018, 0.9122], ["Zn", 0.1723, 0.3694, 0.8316], ["O", 0.313, 0.6733, 0.9628], ["Zn", 0.6623, 0.7171, 0.7271], ["O", 0.7667, 0.9985, 0.7992], ["O", 0.5086, 0.0078, 0.9607], ["Zn", 0.9753, 0.0739, 0.9278]]}, "structure_after_r2scan": {"lattice_angstrom": [[9.567, 5.524, 0.0], [-9.567, 5.524, 0.0], [0.0, 0.0, 49.372]], "sites_fractional": [["Ga", 0.9994, 0.5026, 0.5681], ["Ga", 0.1688, 0.8362, 0.5688], ["Ga", 0.0027, 0.0024, 0.568], ["Ga", 0.1708, 0.3365, 0.5688], ["Ga", 0.3358, 0.668, 0.5689], ["Ga", 0.3339, 0.1665, 0.5693], ["Ga", 0.5024, 0.4983, 0.5672], ["Ga", 0.6635, 0.8284, 0.568], ["Ga", 0.4999, 0.9999, 0.5694], ["Ga", 0.667, 0.3335, 0.5681], ["Ga", 0.8378, 0.6705, 0.5662], ["Ga", 0.8347, 0.1684, 0.567], ["N", 0.1678, 0.6685, 0.5558], ["N", 0.3346, 0.0014, 0.5557], ["N", 0.1689, 0.1694, 0.5558], ["N", 0.3359, 0.5014, 0.5553], ["N", 0.5006, 0.8346, 0.5555], ["N", 0.4998, 0.3304, 0.5552], ["N", 0.6679, 0.6656, 0.5545], ["N", 0.8331, 0.9988, 0.5557], ["N", 0.667, 0.1668, 0.5554], ["N", 0.8332, 0.4999, 0.5549], ["N", 0.0048, 0.8382, 0.5548], ["N", 0.0035, 0.3365, 0.5557], ["Ga", 0.1671, 0.6672, 0.5161], ["Ga", 0.3337, 0.0004, 0.5162], ["Ga", 0.1674, 0.1673, 0.516], ["Ga", 0.3335, 0.5003, 0.5158], ["Ga", 0.4999, 0.8338, 0.516], ["Ga", 0.4998, 0.3325, 0.5157], ["Ga", 0.6666, 0.6666, 0.5153], ["Ga", 0.8332, 0.9994, 0.5159], ["Ga", 0.666, 0.1664, 0.5159], ["Ga", 0.8332, 0.4995, 0.5155], ["Ga", 0.0014, 0.8345, 0.5155], ["Ga", 0.001, 0.3342, 0.5159], ["N", 0.0, 0.5, 0.5027], ["N", 0.1667, 0.8333, 0.5027], ["N", 0.0, 0.0, 0.5027], ["N", 0.1667, 0.3333, 0.5027], ["N", 0.3333, 0.6667, 0.5027], ["N", 0.3333, 0.1667, 0.5027], ["N", 0.5, 0.5, 0.5027], ["N", 0.6667, 0.8333, 0.5027], ["N", 0.5, 0.0, 0.5027], ["N", 0.6667, 0.3333, 0.5027], ["N", 0.8333, 0.6667, 0.5027], ["N", 0.8333, 0.1667, 0.5027], ["Ga", 0.0, 0.5, 0.4631], ["Ga", 0.1667, 0.8333, 0.4631], ["Ga", 0.0, 0.0, 0.4631], ["Ga", 0.1667, 0.3333, 0.4631], ["Ga", 0.3333, 0.6667, 0.4631], ["Ga", 0.3333, 0.1667, 0.4631], ["Ga", 0.5, 0.5, 0.4631], ["Ga", 0.6667, 0.8333, 0.4631], ["Ga", 0.5, 0.0, 0.4631], ["Ga", 0.6667, 0.3333, 0.4631], ["Ga", 0.8333, 0.6667, 0.4631], ["Ga", 0.8333, 0.1667, 0.4631], ["N", 0.1667, 0.6667, 0.4501], ["N", 0.3333, 1.0, 0.4501], ["N", 0.1667, 0.1667, 0.4501], ["N", 0.3333, 0.5, 0.4501], ["N", 0.5, 0.8333, 0.4501], ["N", 0.5, 0.3333, 0.4501], ["N", 0.6667, 0.6667, 0.4501], ["N", 0.8333, 1.0, 0.4501], ["N", 0.6667, 0.1667, 0.4501], ["N", 0.8333, 0.5, 0.4501], ["N", 0.0, 0.8333, 0.4501], ["N", 1.0, 0.3333, 0.4501], ["Ga", 0.1667, 0.6667, 0.4105], ["Ga", 0.3333, 1.0, 0.4105], ["Ga", 0.1667, 0.1667, 0.4105], ["Ga", 0.3333, 0.5, 0.4105], ["Ga", 0.5, 0.8333, 0.4105], ["Ga", 0.5, 0.3333, 0.4105], ["Ga", 0.6667, 0.6667, 0.4105], ["Ga", 0.8333, 1.0, 0.4105], ["Ga", 0.6667, 0.1667, 0.4105], ["Ga", 0.8333, 0.5, 0.4105], ["Ga", 0.0, 0.8333, 0.4105], ["Ga", 1.0, 0.3333, 0.4105], ["N", 0.0, 0.5, 0.3975], ["N", 0.1667, 0.8333, 0.3975], ["N", 0.0, 0.0, 0.3975], ["N", 0.1667, 0.3333, 0.3975], ["N", 0.3333, 0.6667, 0.3975], ["N", 0.3333, 0.1667, 0.3975], ["N", 0.5, 0.5, 0.3975], ["N", 0.6667, 0.8333, 0.3975], ["N", 0.5, 0.0, 0.3975], ["N", 0.6667, 0.3333, 0.3975], ["N", 0.8333, 0.6667, 0.3975], ["N", 0.8333, 0.1667, 0.3975], ["Ga", 0.0, 0.5, 0.3579], ["Ga", 0.1667, 0.8333, 0.3579], ["Ga", 0.0, 0.0, 0.3579], ["Ga", 0.1667, 0.3333, 0.3579], ["Ga", 0.3333, 0.6667, 0.3579], ["Ga", 0.3333, 0.1667, 0.3579], ["Ga", 0.5, 0.5, 0.3579], ["Ga", 0.6667, 0.8333, 0.3579], ["Ga", 0.5, 0.0, 0.3579], ["Ga", 0.6667, 0.3333, 0.3579], ["Ga", 0.8333, 0.6667, 0.3579], ["Ga", 0.8333, 0.1667, 0.3579], ["N", 0.1667, 0.6667, 0.3449], ["N", 0.3333, 1.0, 0.3449], ["N", 0.1667, 0.1667, 0.3449], ["N", 0.3333, 0.5, 0.3449], ["N", 0.5, 0.8333, 0.3449], ["N", 0.5, 0.3333, 0.3449], ["N", 0.6667, 0.6667, 0.3449], ["N", 0.8333, 1.0, 0.3449], ["N", 0.6667, 0.1667, 0.3449], ["N", 0.8333, 0.5, 0.3449], ["N", 0.0, 0.8333, 0.3449], ["N", 1.0, 0.3333, 0.3449], ["H", 0.3333, 1.0, 0.3242], ["H", 0.1667, 0.1667, 0.3242], ["H", 0.3333, 0.5, 0.3242], ["H", 0.5, 0.8333, 0.3242], ["H", 0.6667, 0.6667, 0.3242], ["H", 0.6667, 0.1667, 0.3242], ["H", 0.8333, 0.5, 0.3242], ["H", 0.0, 0.8333, 0.3242], ["H", 1.0, 0.3333, 0.3242], ["Ga", 0.9988, 0.4989, 0.0006], ["Ga", 0.1651, 0.8315, 1.0], ["Ga", 0.9976, 0.0032, 0.9991], ["Ga", 0.1689, 0.3349, 0.9995], ["Ga", 0.3306, 0.6673, 0.9993], ["Ga", 0.3305, 0.1636, 1.0], ["Ga", 0.5016, 0.5013, 0.9998], ["Ga", 0.6601, 0.8287, 0.9976], ["Ga", 0.5002, 0.9976, 0.9982], ["Ga", 0.6658, 0.3327, 0.0065], ["Ga", 0.8353, 0.6699, 0.9992], ["Ga", 0.8303, 0.161, 0.0005], ["N", 0.1639, 0.666, 0.0135], ["N", 0.3338, 0.9988, 0.0122], ["N", 0.1672, 0.1679, 0.013], ["N", 0.335, 0.5017, 0.0126], ["N", 0.4984, 0.8332, 0.0127], ["N", 0.4976, 0.3315, 0.0132], ["N", 0.6672, 0.6664, 0.0126], ["N", 0.8272, 0.9936, 0.0128], ["N", 0.6644, 0.1648, 0.0132], ["N", 0.8322, 0.5012, 0.0132], ["N", 0.0012, 0.8361, 0.0127], ["N", 0.9994, 0.3307, 0.0129], ["Ga", 0.1671, 0.6672, 0.0525], ["Ga", 0.3336, 0.9995, 0.052], ["Ga", 0.1662, 0.1667, 0.0522], ["Ga", 0.3333, 0.5005, 0.0521], ["Ga", 0.5002, 0.8332, 0.0519], ["Ga", 0.4979, 0.3333, 0.0531], ["Ga", 0.667, 0.6675, 0.052], ["Ga", 0.8322, 0.9979, 0.052], ["Ga", 0.6661, 0.1644, 0.0531], ["Ga", 0.835, 0.5023, 0.0531], ["Ga", 0.0005, 0.8343, 0.0521], ["Ga", 0.0005, 0.3329, 0.0523], ["N", 0.0, 0.5, 0.0656], ["N", 0.1667, 0.8333, 0.0656], ["N", 0.0, 0.0, 0.0656], ["N", 0.1667, 0.3333, 0.0656], ["N", 0.3333, 0.6667, 0.0656], ["N", 0.3333, 0.1667, 0.0656], ["N", 0.5, 0.5, 0.0656], ["N", 0.6667, 0.8333, 0.0656], ["N", 0.5, 0.0, 0.0656], ["N", 0.6667, 0.3333, 0.0656], ["N", 0.8333, 0.6667, 0.0656], ["N", 0.8333, 0.1667, 0.0656], ["Ga", 0.0, 0.5, 0.1052], ["Ga", 0.1667, 0.8333, 0.1052], ["Ga", 0.0, 0.0, 0.1052], ["Ga", 0.1667, 0.3333, 0.1052], ["Ga", 0.3333, 0.6667, 0.1052], ["Ga", 0.3333, 0.1667, 0.1052], ["Ga", 0.5, 0.5, 0.1052], ["Ga", 0.6667, 0.8333, 0.1052], ["Ga", 0.5, 0.0, 0.1052], ["Ga", 0.6667, 0.3333, 0.1052], ["Ga", 0.8333, 0.6667, 0.1052], ["Ga", 0.8333, 0.1667, 0.1052], ["N", 0.1667, 0.6667, 0.1182], ["N", 0.3333, 1.0, 0.1182], ["N", 0.1667, 0.1667, 0.1182], ["N", 0.3333, 0.5, 0.1182], ["N", 0.5, 0.8333, 0.1182], ["N", 0.5, 0.3333, 0.1182], ["N", 0.6667, 0.6667, 0.1182], ["N", 0.8333, 1.0, 0.1182], ["N", 0.6667, 0.1667, 0.1182], ["N", 0.8333, 0.5, 0.1182], ["N", 0.0, 0.8333, 0.1182], ["N", 1.0, 0.3333, 0.1182], ["Ga", 0.1667, 0.6667, 0.1578], ["Ga", 0.3333, 1.0, 0.1578], ["Ga", 0.1667, 0.1667, 0.1578], ["Ga", 0.3333, 0.5, 0.1578], ["Ga", 0.5, 0.8333, 0.1578], ["Ga", 0.5, 0.3333, 0.1578], ["Ga", 0.6667, 0.6667, 0.1578], ["Ga", 0.8333, 1.0, 0.1578], ["Ga", 0.6667, 0.1667, 0.1578], ["Ga", 0.8333, 0.5, 0.1578], ["Ga", 0.0, 0.8333, 0.1578], ["Ga", 1.0, 0.3333, 0.1578], ["N", 0.0, 0.5, 0.1708], ["N", 0.1667, 0.8333, 0.1708], ["N", 0.0, 0.0, 0.1708], ["N", 0.1667, 0.3333, 0.1708], ["N", 0.3333, 0.6667, 0.1708], ["N", 0.3333, 0.1667, 0.1708], ["N", 0.5, 0.5, 0.1708], ["N", 0.6667, 0.8333, 0.1708], ["N", 0.5, 0.0, 0.1708], ["N", 0.6667, 0.3333, 0.1708], ["N", 0.8333, 0.6667, 0.1708], ["N", 0.8333, 0.1667, 0.1708], ["Ga", 0.0, 0.5, 0.2104], ["Ga", 0.1667, 0.8333, 0.2104], ["Ga", 0.0, 0.0, 0.2104], ["Ga", 0.1667, 0.3333, 0.2104], ["Ga", 0.3333, 0.6667, 0.2104], ["Ga", 0.3333, 0.1667, 0.2104], ["Ga", 0.5, 0.5, 0.2104], ["Ga", 0.6667, 0.8333, 0.2104], ["Ga", 0.5, 0.0, 0.2104], ["Ga", 0.6667, 0.3333, 0.2104], ["Ga", 0.8333, 0.6667, 0.2104], ["Ga", 0.8333, 0.1667, 0.2104], ["N", 0.1667, 0.6667, 0.2234], ["N", 0.3333, 1.0, 0.2234], ["N", 0.1667, 0.1667, 0.2234], ["N", 0.3333, 0.5, 0.2234], ["N", 0.5, 0.8333, 0.2234], ["N", 0.5, 0.3333, 0.2234], ["N", 0.6667, 0.6667, 0.2234], ["N", 0.8333, 1.0, 0.2234], ["N", 0.6667, 0.1667, 0.2234], ["N", 0.8333, 0.5, 0.2234], ["N", 0.0, 0.8333, 0.2234], ["N", 1.0, 0.3333, 0.2234], ["H", 0.3333, 1.0, 0.244], ["H", 0.1667, 0.1667, 0.244], ["H", 0.3333, 0.5, 0.244], ["H", 0.5, 0.8333, 0.244], ["H", 0.6667, 0.6667, 0.244], ["H", 0.6667, 0.1667, 0.244], ["H", 0.8333, 0.5, 0.244], ["H", 0.0, 0.8333, 0.244], ["H", 1.0, 0.3333, 0.244], ["Zn", 0.985, 0.3241, 0.9526], ["Zr", 0.3408, 0.3299, 0.9412], ["O", 0.4607, 0.3362, 0.6616], ["Zn", 0.0858, 0.5341, 0.7771], ["Zn", 0.3499, 0.4897, 0.791], ["O", 0.3305, 0.1671, 0.6074], ["Zn", 0.2833, 0.4802, 0.7305], ["Zn", 0.2698, 0.7292, 0.8167], ["O", 0.4817, 0.5213, 0.7152], ["Zn", 0.004, 0.3414, 0.6212], ["Zr", 0.5755, 0.5222, 0.6795], ["Zn", 0.0262, 0.0489, 0.8006], ["O", 0.6957, 0.2205, 0.8146], ["O", 0.3131, 0.9044, 0.7471], ["Zn", 0.198, 0.1769, 0.7477], ["Zn", 0.3452, 0.0027, 0.6262], ["O", 0.4662, 0.3368, 0.9082], ["O", 0.8846, 0.8359, 0.8043], ["Zn", 0.3518, 0.5077, 0.6221], ["O", 0.174, 0.2289, 0.9112], ["O", 0.8532, 0.6809, 0.6032], ["O", 0.4126, 0.1596, 0.7974], ["O", 0.4306, 0.8796, 0.7979], ["Zn", 0.4546, 0.7126, 0.9387], ["O", 0.9815, 0.844, 0.6618], ["Zn", 0.8545, 0.1999, 0.8003], ["O", 0.1568, 0.8215, 0.8076], ["O", 0.9913, 0.4921, 0.9639], ["Zn", 0.6026, 0.2682, 0.7868], ["Zn", 0.5864, 0.0017, 0.8199], ["Zn", 0.6797, 0.6632, 0.9466], ["Zr", 0.1692, 0.4219, 0.9035], ["O", 0.9922, 0.505, 0.6063], ["O", 0.1589, 0.6208, 0.9073], ["Zn", 0.8369, 0.7112, 0.8366], ["Zn", 0.5253, 0.5238, 0.8951], ["O", 0.3387, 0.3729, 0.8246], ["Zn", 0.6708, 0.1652, 0.622], ["Zn", 0.9664, 0.3001, 0.7407], ["O", 0.1704, 0.8398, 0.6068], ["O", 0.5067, 0.491, 0.6046], ["Zn", 0.3388, 0.66, 0.6765], ["Zn", 0.678, 0.6533, 0.6211], ["Zn", 0.1738, 0.6697, 0.6211], ["Zn", 0.0473, 0.5932, 0.8731], ["Zn", 0.005, 0.8406, 0.6236], ["O", 0.627, 0.7967, 0.9609], ["O", 0.6544, 0.9749, 0.8544], ["O", 0.2443, 0.6208, 0.7495], ["O", 0.5894, 0.8194, 0.7502], ["O", 0.1474, 0.1895, 0.6637], ["O", 0.1933, 0.4611, 0.8652], ["Zn", 0.4811, 0.3762, 0.7402], ["Zn", 0.8713, 0.6712, 0.6859], ["O", 0.6661, 0.8128, 0.6054], ["O", 0.8399, 0.1725, 0.6048], ["O", 0.3279, 0.3803, 0.7598], ["Zn", 0.1409, 0.6511, 0.9463], ["Zn", 0.011, 0.8021, 0.7811], ["Zr", 0.6608, 0.0401, 0.6836], ["Zn", 0.1525, 0.8715, 0.8454], ["Zn", 0.8316, 0.9986, 0.6181], ["Zn", 0.8649, 0.921, 0.6758], ["O", 0.7283, 0.7381, 0.691], ["O", 0.1657, 0.8327, 0.9616], ["Zn", 0.3075, 0.9719, 0.7852], ["O", 0.5006, 0.0091, 0.6067], ["Zn", 0.8319, 0.0022, 0.8382], ["O", 0.7395, 0.9519, 0.6513], ["O", 0.6982, 0.6913, 0.9071], ["O", 0.8449, 0.6796, 0.9623], ["Zr", 0.6943, 0.7957, 0.7823], ["Zn", 0.3085, 0.1743, 0.6801], ["Zn", 0.5035, 0.3276, 0.6245], ["Zn", 0.8168, 0.28, 0.8918], ["O", 0.6519, 0.164, 0.909], ["O", 0.6669, 0.176, 0.6593], ["O", 0.1758, 0.3375, 0.9618], ["O", 0.5188, 0.6346, 0.8642], ["O", 0.7244, 0.4948, 0.7046], ["O", 0.3435, 0.189, 0.72], ["Zn", 0.8886, 0.7795, 0.8902], ["O", 0.3317, 0.66, 0.6061], ["Zn", 0.0465, 0.5249, 0.6852], ["Zn", 0.3593, 0.6544, 0.8649], ["O", 0.8932, 0.4102, 0.8635], ["Zn", 0.7233, 0.3234, 0.7128], ["Zn", 0.1712, 0.172, 0.6257], ["O", 0.6412, 0.3665, 0.7538], ["Zn", 0.312, 0.8317, 0.8961], ["O", 0.9965, 0.3615, 0.6581], ["O", 0.4678, 0.7972, 0.9021], ["O", 0.2996, 0.0126, 0.6627], ["Zn", 0.6741, 0.0545, 0.9384], ["Zn", 0.4184, 0.0674, 0.7257], ["Zn", 0.3379, 0.9976, 0.9476], ["O", 0.221, 0.0624, 0.8541], ["O", 0.101, 0.2553, 0.7269], ["O", 0.0023, 0.0084, 0.9626], ["O", 0.7332, 0.5623, 0.6495], ["O", 0.117, 0.0188, 0.772], ["O", 0.8641, 0.081, 0.6942], ["O", 0.8157, 0.8506, 0.86], ["O", 0.9155, 0.3602, 0.7089], ["O", 0.1815, 0.6776, 0.6589], ["O", 0.6974, 0.516, 0.832], ["Zn", 0.0047, 0.8472, 0.9477], ["Zn", 0.8281, 0.5078, 0.6229], ["O", 0.0243, 0.927, 0.9115], ["O", 0.9896, 0.6387, 0.7621], ["Zn", 0.4148, 0.8035, 0.76], ["O", 0.176, 0.3411, 0.6072], ["O", 0.6032, 0.1227, 0.7152], ["Zr", 0.6613, 0.8559, 0.8855], ["O", 0.8258, 0.1573, 0.9639], ["Zn", 0.1916, 0.0713, 0.8928], ["O", 0.4716, 0.6061, 0.6532], ["Zn", 0.5295, 0.5284, 0.8333], ["Zn", 0.5521, 0.8064, 0.6405], ["O", 0.5082, 0.4851, 0.9626], ["O", 0.7615, 0.7065, 0.7546], ["O", 0.2119, 0.4886, 0.6944], ["O", 0.0475, 0.6965, 0.7018], ["O", 0.3401, 0.1696, 0.9622], ["O", 0.2066, 0.5341, 0.8069], ["Zr", 0.0476, 0.2652, 0.6865], ["O", 0.4876, 0.8516, 0.6754], ["Zn", 0.5029, 0.1899, 0.9058], ["O", 1.0, 0.1748, 0.8229], ["O", 0.6686, 0.3353, 0.6062], ["O", 0.3258, 0.0055, 0.9077], ["O", 0.0063, 0.0091, 0.6064], ["O", 0.3671, 0.5149, 0.9192], ["O", 0.982, 0.723, 0.8628], ["O", 0.2566, 0.7518, 0.8573], ["Zn", 0.7991, 0.5565, 0.7468], ["Zn", 0.3239, 0.1937, 0.8267], ["Zn", 0.1611, 0.8348, 0.6739], ["Zn", 0.7584, 0.3867, 0.8378], ["Zn", 0.1475, 0.7242, 0.7352], ["O", 0.9721, 0.3086, 0.9138], ["O", 0.5376, 0.6437, 0.8012], ["O", 0.9376, 0.3425, 0.7749], ["O", 0.7817, 0.9955, 0.9125], ["Zn", 0.1556, 0.3644, 0.8314], ["O", 0.3086, 0.6706, 0.9631], ["Zn", 0.64, 0.7166, 0.7256], ["O", 0.7517, 0.9914, 0.7996], ["O", 0.5064, 0.0076, 0.961], ["Zn", 0.9678, 0.0666, 0.9278]]}, "definitions": "The barrier for holes is the channel's valence edge less the insulator's, and that for electrons is the insulator's conduction edge less the channel's. By our own rule, the glass's valence edge passes over one filled level for every 20 anions, which in oxides usually puts it 0.2 to 0.7 eV under the highest, and with nitrogen can put it further. Its conduction edge passes over up to as many empty levels that are spread over fewer than ten atoms.", "run_times": ["r²SCAN and HSE06 on the channel's crystal (4 atoms): 11 s on 16 vCPUs (Intel Xeon).", "melt, quench and vibrations of the glass with PET-MAD, 6 runs (134 atoms): 2,871 to 3,085 s each on 4 vCPUs (AMD EPYC).", "r²SCAN relaxation of the glass in the DFT code, 6 runs (134 atoms): 192 to 820 s each on 16 vCPUs (AMD EPYC, Intel Xeon).", "levels of the glass in the DFT code, once with HSE06 and twice with dielectric-dependent PBE0, 6 runs (134 atoms): 472 to 1,155 s each on 16 vCPUs (AMD EPYC, Intel Xeon).", "melt and quench of the insulator on the channel with PET-MAD, 10 runs (318 atoms): 826 to 4,331 s each on 16 vCPUs (AMD EPYC, Intel Xeon).", "r²SCAN relaxation of the stack in the DFT code, 10 runs (408 atoms): 367 to 699 s each on 16 vCPUs (AMD EPYC, Intel Xeon)."]}